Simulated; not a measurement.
{"formula": "MnPtS4", "space_group": "C2/m", "property": "lattice thermal conductivity", "of": {"temperature_K": 300}, "method": {"name": "the phonons' Boltzmann equation with three-phonon, four-phonon and isotope scattering but none by spins, and wave-like tunnelling between branches, on forces from r²SCAN+rVV10", "program": "The DFT code, phono3py 4.13 and FourPhonon 1.3, with our own scripts for the force constants", "known_error": "In our test of r²SCAN+rVV10 near 300 K on 14 crystals of layers or chains, and none of molecules, it was typically a factor of 1.4 from the measured value, and mostly too high. None of those was a metal or a magnet, or held hydrogen."}, "notes": ["The conductivity is a mean over directions, for the perfect lattice as it is at 0 K, whether or not that survives to this temperature.", "Across weak bonds the value is the least sure: in three layered crystals, other random supercells moved it by 11 to 24%, and the ratio of the best direction to the worst by up to 37%.", "The forces are those of the antiferromagnetic state that was calculated, at 0 K. Heat that the spins carry is left out, and so is their scattering of phonons. That scattering would lower the lattice's part, above all where the spins are disordered. In our test at 300 K, MnF₂, MnO and MnTe, and NiO and Fe₂O₃ with a U, came out at 0.7 to 1.4 times their measured conductivities, but Cr₂O₃ at 3.4 times.", "The strongest bonds set the cubic forces' share, which says little of a loosely held atom.", "The carriers' medians are weighted by the heat that each mode carries, and that of the free path needn't be the product of the other two. These medians follow whichever modes still carry the heat, so more scattering can raise them.", "The carriers' speed along a direction is only its part that way, and the figures that name no direction are of the mean.", "Branches are counted from the lowest at each wavevector.", "The phonons' mesh has 2,090 wavevectors, and a listed mode's share of the heat is that of all its equivalent wavevectors together. The modes nearest Γ also stand for the longer waves that the mesh misses, so their shares, and those of the lowest frequencies, depend on the mesh.", "The grains' walls are taken to scatter every phonon. The values by axis within one grain include tunnelling.", "The crystal is taken as perfectly ordered, and any mixing of its elements on one kind of site, as in a solid solution, would usually lower the conductivity, and greatly if their masses differ widely.", "An element's sites are numbered in the order in which the structure lists them.", "The heat capacity and the diffusivity too are the vibrations' alone.", "Wavevectors q are in the reciprocal axes of the conventional cell.", "The values leave out spin–orbit coupling.", "The remaining notes are on the crystal's structure and ground state.", "Without a U, the gap in r²SCAN+rVV10 of a compound with moments on an open d shell can be several times too narrow.", "r²SCAN+rVV10 can choose the wrong magnetic order, or give one to a crystal that really has none."], "caution": "Some of these results are doubtful; see the notes after them.", "values": {"conductivity_W_per_m_K": 38, "conductivity_by_axis_W_per_m_K": {"a": 11, "b": 74, "c": 39}, "principal_conductivities_W_per_m_K": [2.2, 39, 74], "isotopically_pure_conductivity_W_per_m_K": 39, "conductivity_in_100_nm_grains_W_per_m_K": 17, "conductivity_by_axis_within_one_100_nm_grain_W_per_m_K": {"a": 4.9, "b": 34, "c": 17}, "frequency_below_which_heat_is_carried_in_100_nm_grains_cm-1": {"50%": 91, "90%": 163}, "percent_of_heat_by_the_lowest_three_branches_in_100_nm_grains": 68, "lattice_thermal_diffusivity_mm2_per_s": 20, "isochoric_heat_capacity_MJ_per_m3_K": 1.94, "heat_carriers": {"median_free_path_nm": 120, "median_speed_km_per_s": 2.7, "median_lifetime_ps": 36, "percent_of_heat_capacity_that_carries_half_the_heat": 4.7}, "heat_carriers_along_the_best_direction": {"median_speed_km_per_s": 2.5, "median_lifetime_ps": 36, "percent_of_heat_capacity_that_carries_half_the_heat": 3.7}, "heat_carriers_along_the_worst_direction": {"median_speed_km_per_s": 0.73, "median_lifetime_ps": 50, "percent_of_heat_capacity_that_carries_half_the_heat": 0.5}, "frequency_below_which_heat_is_carried_cm-1": {"50%": 81, "90%": 139}, "percent_of_heat_by_frequency_cm-1": {"0 to 20": 3, "20 to 40": 14, "40 to 60": 15, "60 to 80": 18, "80 to 100": 19, "100 to 120": 15, "120 to 140": 7, "140 to 160": 4, "160 to 180": 2, "over 180": 4}, "percent_of_heat_by_branch": {"1": 18, "2": 26, "3": 34, "4": 9, "5": 8, "6": 3, "7 to 18": 3}, "modes_that_carry_the_most_heat": [{"branch": 3, "at": "q = (1/5, 0, −1/11)", "equivalent_wavevectors": 2, "frequency_cm-1": 27, "speed_km_per_s": 5.0, "lifetime_ps": 230, "percent_of_heat": 1.3}, {"branch": 3, "at": "q = (0, 1/19, 0)", "equivalent_wavevectors": 2, "frequency_cm-1": 27, "speed_km_per_s": 5.4, "lifetime_ps": 200, "percent_of_heat": 1.1}, {"branch": 3, "at": "q = (0, 1/19, 1/11)", "equivalent_wavevectors": 4, "frequency_cm-1": 37, "speed_km_per_s": 5.0, "lifetime_ps": 100, "percent_of_heat": 0.9}, {"branch": 3, "at": "q = (1/5, 1/19, 0)", "equivalent_wavevectors": 4, "frequency_cm-1": 30, "speed_km_per_s": 5.0, "lifetime_ps": 98, "percent_of_heat": 0.9}, {"branch": 3, "at": "q = (1/5, 1/19, −1/11)", "equivalent_wavevectors": 4, "frequency_cm-1": 39, "speed_km_per_s": 5.0, "lifetime_ps": 83, "percent_of_heat": 0.7}, {"branch": 2, "at": "q = (0, 0, 1/11)", "equivalent_wavevectors": 2, "frequency_cm-1": 15, "speed_km_per_s": 3.0, "lifetime_ps": 330, "percent_of_heat": 0.6}, {"branch": 2, "at": "q = (1/5, 1/19, −1/11)", "equivalent_wavevectors": 4, "frequency_cm-1": 24, "speed_km_per_s": 3.3, "lifetime_ps": 150, "percent_of_heat": 0.6}, {"branch": 3, "at": "q = (0, 0, 1/11)", "equivalent_wavevectors": 2, "frequency_cm-1": 28, "speed_km_per_s": 5.1, "lifetime_ps": 97, "percent_of_heat": 0.5}], "heat_capacity_weighted_anharmonic_linewidth_percent_of_frequency": 0.32, "cubic_forces_at_classical_thermal_displacements_percent_of_harmonic": 15, "four_phonon_percent_of_heat_carrying_phonons_scattering": 7, "tunnelling_percent_of_conductivity": 0}, "structure": {"cell": {"a": 12.449, "b": 3.458, "c": 5.957, "beta": 118.3}, "sites": [["Mn", "2a", 0, 0, 0], ["Pt", "2d", 0, 0.5, 0.5], ["S", "4i", 0.117, 0, 0.4457], ["S", "4i", 0.3829, 0, 0.0453]], "relaxed_in": "r²SCAN+rVV10", "starting_structure": "a calculated one from the Alexandria database"}, "ground_state": {"method": "r²SCAN+rVV10", "program": "dft", "energy_above_hull_meV_per_atom": 28, "magnetic_order": "antiferromagnetic"}, "notes_on_the_results": {"notes": ["The force constants were fitted to the forces in 118 randomly displaced supercells, without the long-range forces of Born charges, which couldn't be calculated.", "The direction of the lowest principal value lies along the normal to b and c.", "The conductivity would be 10% higher without four-phonon scattering, and 19% lower in the relaxation-time approximation.", "Our own correction for the longest sound waves, which phono3py's mesh samples poorly, gives 4% of the conductivity.", "By the fitted force constants, the lowest optical mode at Γ is 115 cm⁻¹, moving the atoms mostly along a, with 40% of its kinetic energy on S (33% on S2), 35% on Mn and 26% on Pt; and the lowest mode of the waves that double the cell, at the zone-boundary point q = (1, 0, 0), is 28 cm⁻¹, moving the atoms mostly along c, with 54% of its kinetic energy on Pt, 31% on S (16% on S1 and 16% on S2) and 14% on Mn. Under 40 cm⁻¹ the fit can be off by tens of cm⁻¹, and can hide a weak instability. A mode can be low because its atoms are heavy, so these shares needn't show which atom is held most loosely.", "A separate calculation of its harmonic spectrum, by frozen waves, found no imaginary mode at its own wavevectors."]}, "run_times": {"this_property": ["Drawing of randomly displaced supercells: 2 s on 4 vCPUs (AMD EPYC).", "r²SCAN+rVV10 single point, 122 runs (spin-polarised): from 9 s (36 atoms, 12 k-points) to 68 s (60 atoms, 24 k-points) on 16 vCPUs, summing to 46 min.", "PBEsol+U single point, 12 runs (12 atoms, spin-polarised): from 7 s (36 k-points, light settings) to 16 s (54 k-points) on 4 vCPUs (AMD EPYC), summing to 2.2 min.", "PBEsol+U search for the lowest filling of the orbitals, 2 runs (12 atoms, spin-polarised, light settings): 5 s (16 k-points) and 8 s (24 k-points) on 4 vCPUs (AMD EPYC).", "PBEsol+U relaxation, 3 runs (12 atoms, spin-polarised): from 25 s (480 k-points, 2 steps) to 33 s (108 k-points, 12 steps) on 16 vCPUs (AMD EPYC), summing to 85 s.", "PBEsol+U single point with band energies (12 atoms, 480 k-points, bands at 315 k-points, spin-polarised): 32 s on 16 vCPUs (AMD EPYC).", "phono3py and FourPhonon, phonon Boltzmann transport with three-phonon scattering and randomly sampled four-phonon processes, after a fit of force constants to given forces (6 atoms, 2,090 three-phonon q-points): 5.2 min on 16 vCPUs (AMD EPYC).", "Together these used 14 vCPU-hours."]}}